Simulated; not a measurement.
{"formula": "ZrSnS3", "space_group": "Pnma", "property": "the electronic and static permittivities, Born charges and optical vibrations at Γ", "method": {"name": "the dielectric response, starting from the crystal as relaxed in revPBE+D3", "program": "our DFT code", "run_in": "revPBE+D3", "as_run": ["Our DFT code calculated the response to a field and the vibrations at Γ by perturbation theory in revPBE+D3, for the relaxed crystal. The k-mesh may be coarse for the vibrations. It wasn't refined further, since a small error in their forces would change the static permittivity by under 4%."], "by_quantity": ["birefringence: revPBE+D3, of the electrons alone, at long wavelengths; in size", "refractive index: revPBE+D3, of the electrons alone, at long wavelengths"], "in_general": "Perturbation theory gives the electronic permittivity and, except in most magnets, the Born charges. Where it can't take the ground state's functional, another stands in. Harmonic vibrations give the ions' part. Against measurements, r²SCAN's electronic permittivity was typically 5% off (HSE06's 2%), at worst 31% high or 66% low, and the top frequency 3%. Across 120 crystals, r²SCAN's static permittivity was typically 4% off below 20, and 21% above. Our DFT code gives the electrons' response and force constants. A repeat uses VASP. Our own scripts take slopes where runs give only forces or Berry phases, impose symmetry and sum rules, find the modes, and apply Gonze and Lee's formulas.", "caveats": ["In our tests r²SCAN's ε∞ was 7% above measurement in GaAs, but 29% in Cu₂O, whose band edge has d states."]}, "notes": ["Our DFT code calculated the response to a field and the vibrations at Γ by perturbation theory in revPBE+D3, for the relaxed crystal. The k-mesh may be coarse for the vibrations. It wasn't refined further, since a small error in their forces would change the static permittivity by under 4%."], "caution": "Some of these results are doubtful; see the notes after them.", "values": {"electronic_permittivity": 10.98, "static_permittivity": 27.3, "refractive_index": 3.314, "birefringence": 0.128, "lowest_optical_vibration_at_Γ_in_cm⁻¹": 36, "highest_vibration_at_Γ_without_the_longitudinal_shift_in_cm⁻¹": 343, "highest_vibration_at_Γ_with_the_longitudinal_shift_in_cm⁻¹": 343}, "structure": {"cell": {"a": 8.974, "b": 3.689, "c": 13.489}, "sites": [["Zr", "4c", 0.1663, 0.25, 0.0483], ["Sn", "4c", 0.0262, 0.25, 0.6726], ["S", "4c", 0.0115, 0.25, 0.8892], ["S", "4c", 0.1631, 0.25, 0.487], ["S", "4c", 0.2759, 0.25, 0.2203]], "relaxed_in": "revPBE+D3", "starting_structure": "a measured one from the Crystallography Open Database"}, "notes_on_the_results": {"notes": ["Electronic permittivity ε∞, with the ions held: 10.76 along a, 11.52 along b and 10.66 along c, with a mean of 10.98. Well below the gap and above the vibrations, the mean gives a refractive index of 3.314, and the birefringence is 0.128. In revPBE+D3, whose gaps are usually too narrow, the least direct gap is only 0.69 eV, so the index and the figures that follow from it may be too large. In our tests r²SCAN's ε∞ was 7% above measurement in GaAs, but 29% in Cu₂O, whose band edge has d states.", "Born charges in e, as means over directions: Zr +5.05 (principal values +2.72, +5.65 and +6.80), Sn +3.38 (principal values +3.01, +3.18 and +3.95), S1 −3.02 (principal values −3.34, −3.29 and −2.43), S2 −2.89 (principal values −4.07, −2.74 and −1.85), S3 −2.53 (principal values −3.11, −2.62 and −1.85).", "Static permittivity, with the ions free and the cell held: 22.5 along a, 34.8 along b and 24.6 along c, with a mean of 27.3. Of the 16.4 that the ions add to the mean, 7.55 comes from the vibration at 175 cm⁻¹ (kinetic energy 65% S and 29% Zr), 2.46 from that at 75 cm⁻¹ (51% Sn, 28% Zr and 21% S) and 2.03 from that at 224 cm⁻¹ (78% S, 11% Zr and 11% Sn). The lowest vibration that adds 0.1 or more is at 37 cm⁻¹ (42% Sn, 32% Zr and 26% S), and adds 0.15. The polar vibrations' mean frequency, weighted by what each adds and taken over inverse squares, is 126 cm⁻¹.", "Optical vibrations at Γ, without the longitudinal shift, run from 36 to 343 cm⁻¹, and number 57. The lowest one's kinetic energy is 45% Sn, 29% Zr and 26% S, and the highest one's 68% S and 30% Zr. With the field that a long polar wave brings, the highest frequency in any direction is 343 cm⁻¹."], "on_the_method": {"caveats": ["In revPBE+D3, whose gaps are usually too narrow, the least direct gap is only 0.69 eV, so the index and the figures that follow from it may be too large."]}}, "run_times": {"this_calculation": ["Our DFT code, revPBE+D3 DFPT Γ-point phonons, permittivity and Born charges with their ground state (20 atoms, 84 k-points, further k-points of its own for the field's response): 5.4 min on 16 vCPUs (AMD EPYC)."]}}